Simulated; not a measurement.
{"formula": "Ba5Ag6", "space_group": "Cmmm", "property": "relaxed structure and formation energy", "method": {"name": "r²SCAN", "program": "dft", "known_error": "On alloys and other crystals with few anions or none in our tests, it missed measured formation enthalpies by 0.05 eV per atom and volumes by 1.5% on average. Its competing phases and elements may have used any of our builds. Put on one zero, their energies agreed within 0.13 meV per atom in nine of ten, but about one magnetic run in fifty ended in another state."}, "notes": ["A learned potential took the relaxation's first steps, and DFT finished it. No distortion of lower symmetry was looked for, except any that an order of spins or orbitals brings, so the crystal may be unstable against one.", "The hull is built from a list of measured and predicted phases of these elements, in the same method. Most of those were relaxed by a learned potential and then loosely by DFT, which in a few left the potential's cell as it was.", "In our tests the cohesive energies of 22 transition metals missed by 0.4 eV per atom on average, and a compound carries its elements' errors in proportion.", "The states at the Fermi level are averaged over about 0.1 eV.", "A label such as Ba1 counts that element's sites, in the structure's order.", "The formation energy is relative to bcc Ba and fcc Ag.", "Our list of phases has no other structure of this formula, so none was compared."], "values": {"formation_energy_eV_per_atom": -0.264, "energy_above_hull_meV_per_atom": 10, "cohesive_energy_eV_per_atom": 2.75, "band_gap_eV": 0.0, "states_at_fermi_level_per_eV_per_atom": 0.61, "unenhanced_sommerfeld_coefficient_mJ_per_K2_per_mol_of_atoms": 1.44, "density_g_per_cm3": 5.78, "volume_Å3_per_atom": 34.86, "magnetic_order": "none", "dimensions_of_bonding": 3, "is_polar": false, "nearest_neighbours_Å": {"Ag–Ag": 2.78, "Ba–Ag": 3.39}, "neighbours": {"Ba1": "12 Ag (8 at 3.63 and 4 at 3.72 Å)", "Ba2": "7 Ag (2 at 3.39, 4 at 3.48 and 1 at 3.85 Å) and 8 Ba (4 at 4.44, 2 at 4.57 and 2 at 4.62 Å)", "Ba3": "7 Ag (6 at 3.48 and 1 at 3.86 Å) and 6 Ba (2 at 4.30 and 4 at 4.44 Å)", "Ag1": "2 Ag at 2.94 Å (111° apart) and 7 Ba (6 at 3.48 and 1 at 3.85 Å)", "Ag2": "2 Ag at 2.87 Å (116° apart) and 7 Ba (4 at 3.48, 2 at 3.72 and 1 at 3.86 Å)", "Ag3": "3 Ag (1 at 2.78 and 2 at 2.87 Å) and 6 Ba (2 at 3.39 and 4 at 3.63 Å)"}, "lowest_mixture_of_other_formulas": [{"formula": "BaAg", "space_group": "Pnma", "share_of_atoms": 0.727, "formation_energy_eV_per_atom": -0.267, "structure_is_from": "the Materials Project"}, {"formula": "BaAg2", "space_group": "P6/mmm", "share_of_atoms": 0.273, "formation_energy_eV_per_atom": -0.291, "structure_is_from": "the Materials Project"}], "energy_above_that_mixture_meV_per_atom": 10}, "structure": {"cell": {"a": 4.855, "b": 34.224, "c": 4.615}, "sites": [["Ba", "2a", 0, 0, 0], ["Ba", "4i", 0, 0.3869, 0], ["Ba", "4j", 0, 0.1981, 0.5], ["Ag", "4i", 0, 0.2743, 0], ["Ag", "4j", 0, 0.0852, 0.5], ["Ag", "4j", 0, 0.4595, 0.5]], "relaxed_in": "r²SCAN", "before_relaxation": {"source": "a calculated one from the Alexandria database", "space_group": "Cmmm", "cell": {"a": 4.896, "b": 34.281, "c": 4.676}, "sites": [["Ba", "2a", 0, 0, 0], ["Ba", "4i", 0, 0.3858, 0], ["Ba", "4j", 0, 0.1981, 0.5], ["Ag", "4i", 0, 0.2756, 0], ["Ag", "4j", 0, 0.0866, 0.5], ["Ag", "4j", 0, 0.4591, 0.5]]}}, "notes_on_the_results": {"notes": ["The BaAg₂ in the mixture lies 7 meV per atom below a measured form, which is in space group Imma (COD 2009180).", "The relaxed crystal is itself among the listed phases, one from Alexandria.", "No lower state came from starting with parallel or opposed spins."]}, "run_times": {"relaxation_and_ground_state": ["The learned potential PET-MAD, first guess at the structure, which DFT may not use (11 atoms): 12 s on 4 vCPUs (AMD EPYC).", "r²SCAN single point, 12 runs (11 atoms): from 11 s (192 k-points, light settings) to 98 s (96 k-points, spin-polarised, light settings) on 4 vCPUs, summing to 8.4 min.", "r²SCAN single point (22 atoms, 96 k-points, spin-polarised, light settings): 2.0 min on 16 vCPUs (AMD EPYC).", "r²SCAN relaxation (11 atoms, 112 k-points, 5 steps): 20 s on 4 vCPUs (AMD EPYC 9R45).", "r²SCAN single point with band energies (11 atoms, 128 k-points, bands at 130 k-points): 54 s on 4 vCPUs (Intel Xeon 6975P-C).", "Together these used 71 vCPU-minutes."]}}